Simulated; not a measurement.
{"formula": "CrAsS3", "space_group": "Pnma", "property": "relaxed structure and formation energy", "method": {"name": "r²SCAN+rVV10", "program": "dft", "known_error": "On crystals of molecules or chains in our tests, it missed measured formation enthalpies by 0.07 eV per atom and volumes by 3% on average. Its competing phases and elements may have used any of our builds. Put on one zero, their energies agreed within 0.13 meV per atom in nine of ten, but about one magnetic run in fifty ended in another state."}, "notes": ["The hull is built from a list of measured and predicted phases of these elements, in the same method. Most of those were relaxed by a learned potential and then loosely by DFT, which in a few left the potential's cell as it was.", "In our tests the cohesive energies of 22 transition metals missed by 0.4 eV per atom on average, and a compound carries its elements' errors in proportion.", "A label such as S1 counts that element's sites, in the structure's order.", "Our list of phases has no other structure of this formula, so none was compared.", "Without a U, the gap in r²SCAN+rVV10 of a compound with moments on an open d shell can be several times too narrow.", "r²SCAN+rVV10 can choose the wrong magnetic order, or give one to a crystal that really has none."], "caution": "Some of these results are doubtful; see the notes after them.", "structure": {"cell": {"a": 8.727, "b": 3.484, "c": 12.791}, "sites": [["Cr", "4c", 0.1461, 0.25, 0.0436], ["As", "4c", 0.05, 0.25, 0.6484], ["S", "4c", 0.006, 0.25, 0.887], ["S", "4c", 0.1729, 0.25, 0.4882], ["S", "4c", 0.2898, 0.25, 0.2061]], "relaxed_in": "r²SCAN+rVV10", "before_relaxation": {"source": "a calculated one from the Alexandria database", "space_group": "Pnma", "cell": {"a": 8.242, "b": 3.402, "c": 13.792}, "sites": [["Cr", "4c", 0.1159, 0.25, 0.0376], ["As", "4c", 0.0463, 0.25, 0.6404], ["S", "4c", 0.0242, 0.25, 0.8853], ["S", "4c", 0.1845, 0.25, 0.494], ["S", "4c", 0.2743, 0.25, 0.1884]]}}, "values": {"formation_energy_eV_per_atom": -0.614, "energy_above_hull_meV_per_atom": 2, "cohesive_energy_eV_per_atom": 3.82, "band_gap_eV": 1.05, "gap_is_direct": false, "least_direct_gap_eV": 1.07, "density_g_per_cm3": 3.81, "volume_Å3_per_atom": 19.44, "magnetic_order": "antiferromagnetic", "kind_of_order_is_decided_in_this_method": false, "net_moment_μB_per_formula_unit": 0.0, "dimensions_of_bonding": 1, "is_polar": false, "nearest_neighbours_Å": {"As–S": 2.31, "Cr–S": 2.35}, "neighbours": {"Cr": "6 S at 2.35 to 2.46 Å [CrS₆ octahedron, angles 85 to 95°]", "As": "3 S (1 at 2.31 and 2 at 2.35 Å) [AsS₃ trigonal pyramid]", "S1": "3 Cr (1 at 2.35 and 2 at 2.36 Å)", "S2": "1 As at 2.31 Å and 2 Cr at 2.46 Å", "S3": "2 As at 2.35 Å and 1 Cr at 2.43 Å"}, "shortest_distances_of_other_pairs_Å": {"Cr–Cr": 3.28}, "lowest_mixture_of_other_formulas": [{"formula": "As2S3", "space_group": "P2_1/c", "share_of_atoms": 0.5, "formation_energy_eV_per_atom": -0.172, "structure_is_from": "the Materials Project"}, {"formula": "Cr2S3", "space_group": "R-3", "share_of_atoms": 0.5, "formation_energy_eV_per_atom": -1.059, "structure_is_from": "the Materials Project"}], "energy_above_that_mixture_meV_per_atom": 2}, "notes_on_the_results": {"notes": ["DFT reaches this structure both by itself and after a learned potential has taken the relaxation's first steps. No distortion of lower symmetry was looked for, except any that an order of spins or orbitals brings, so the crystal may be unstable against one.", "The lowest orders lie so close that the rougher and the final runs rank them differently, so the kind of order isn't decided.", "Through its 6 S, Cr shares edges with 4 Cr and 2 As. Through its 3 S, As shares edges with 2 Cr, and corners with 2 As (As–S–As 96°).", "The strongest bonds, judged by their lengths, form chains, and the shortest contact between those is As–S at 3.08 Å.", "The formation energy is relative to antiferromagnetic bcc Cr, grey As and orthorhombic S₈.", "Against the structure on which the magnetic orders were first compared, the lowest one's relaxation strains the crystal by up to 2.1% and shifts atoms by up to 0.07 Å.", "The band gap is indirect, from a point near k = (0, 0.09, 0) to Γ. At their nearest, the two edges' k-points lie 0.16 Å⁻¹ apart. The least direct gap lies at Γ. Here k is in the reciprocal axes of the conventional cell."]}, "run_times": {"relaxation_and_ground_state": ["The learned potential PET-OMat, first guess at the structure, which DFT may not use (20 atoms): 8 s on 4 vCPUs (AMD EPYC).", "r²SCAN+rVV10 single point, 3 runs (20 atoms): from 15 s (60 k-points, light settings) to 26 s (24 k-points, spin-polarised) on 4 vCPUs (AMD EPYC), summing to 56 s.", "r²SCAN+rVV10 single point, 53 runs (spin-polarised): from 8 s (20 atoms, 90 k-points, light settings) to 36 s (80 atoms, 16 k-points, light settings) on 16 vCPUs (AMD EPYC), summing to 15 min.", "r²SCAN+rVV10 relaxation, 23 runs (spin-polarised): from 13 s (20 atoms, 60 k-points, 2 steps) to 2.0 min (80 atoms, 8 k-points, 8 steps) on 16 vCPUs (AMD EPYC), summing to 15 min.", "r²SCAN+rVV10 single point with band energies, 4 runs (20 atoms, 128 k-points, spin-polarised): from 24 s (bands at 5 k-points) to 58 s (bands at 52 k-points) on 16 vCPUs (AMD EPYC), summing to 2.2 min.", "Together these used 8.6 vCPU-hours."]}}